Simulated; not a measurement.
{"material": "amorphous Zr₄₄La₂₂Al₂₀Hf₁₄ oxide", "nominal_atomic_percent": {"Al": 7.17, "Hf": 5.02, "La": 7.89, "O": 64.16, "Zr": 15.77}, "how_its_cells_were_made": "The learned potential PET-MAD-S 1.6 cooled 6 melts of about 100 atoms (starting temperature 3300 to 4400 K) at 74 to 97 K/ps, with its pressure corrected to DFT's, to 45% of their starting temperature, and then to 300 K in a few ps. VASP, in r²SCAN+rVV10 without spin, then relaxed each glass's atoms and volume at 0 K. Springs kept the hot anions from pairing. So fast a quench leaves more disorder than a real glass has, and the composition may really crystallise or unmix.", "cell": "Number 3 of 6. One cell's values scatter about the glass's.", "atoms_in_the_cell": {"Al": 8, "Hf": 5, "La": 8, "O": 66, "Zr": 16}, "structure": {"method": "A learned potential's quench, last relaxed in r²SCAN+rVV10 by our DFT code.", "cubic_cell_side_angstrom": 11.082, "positions_angstrom": {"Al": [[1.86, 3.18, 2.15], [0.32, 4.22, 4.11], [9.41, 8.03, 3.49], [7.15, 6.33, 2.09], [10.82, 3.96, 10.99], [0.7, 9.75, 2.25], [2.29, 1.98, 5.21], [7.1, 3.3, 7.93]], "Hf": [[10.47, 9.34, 8.39], [6.94, 10.82, 3.36], [0.66, 5.83, 8.83], [4.73, 9.6, 5.68], [5.85, 5.4, 5.29]], "La": [[5.32, 3.18, 2.41], [4.32, 7.73, 3.02], [1.74, 7.38, 5.6], [7.34, 10.92, 7.83], [10.64, 2.07, 7.92], [2.74, 11.05, 8.18], [4.68, 5.47, 10.66], [8.0, 6.68, 8.75]], "O": [[8.87, 1.11, 3.26], [6.03, 7.59, 9.96], [0.54, 7.97, 1.24], [1.67, 3.07, 3.99], [4.71, 0.27, 6.79], [9.27, 5.18, 10.94], [2.98, 4.23, 9.4], [6.48, 1.6, 4.13], [9.54, 0.7, 5.89], [3.08, 9.16, 4.52], [5.19, 0.56, 1.65], [2.41, 9.74, 1.56], [7.03, 1.86, 6.65], [0.07, 5.69, 4.96], [3.09, 4.48, 1.67], [7.12, 2.1, 9.36], [7.65, 4.19, 4.83], [7.05, 4.61, 9.22], [3.28, 7.09, 0.8], [2.23, 6.74, 3.45], [6.28, 7.79, 1.62], [6.81, 10.3, 5.46], [10.9, 8.97, 3.67], [7.7, 10.52, 1.4], [5.97, 8.8, 7.38], [1.7, 5.48, 7.19], [4.88, 3.71, 4.55], [10.14, 3.36, 4.96], [3.94, 5.9, 5.81], [8.15, 9.19, 3.79], [11.05, 3.98, 9.22], [3.34, 8.86, 7.06], [8.88, 6.93, 2.15], [8.66, 8.79, 7.46], [9.65, 0.01, 8.71], [7.35, 6.23, 6.54], [8.58, 8.27, 10.69], [1.21, 0.04, 3.47], [5.12, 10.01, 3.5], [6.79, 4.98, 1.0], [6.42, 10.53, 9.97], [1.55, 1.71, 9.08], [4.69, 6.01, 8.4], [9.0, 7.1, 4.89], [2.97, 1.84, 1.79], [10.09, 6.01, 7.56], [3.8, 9.34, 9.88], [3.19, 2.74, 6.54], [7.22, 2.14, 1.03], [10.61, 7.54, 9.48], [0.32, 9.41, 6.6], [1.18, 0.98, 6.13], [0.44, 4.5, 2.39], [10.62, 10.69, 1.29], [8.76, 3.55, 7.21], [3.95, 0.98, 9.91], [6.01, 5.8, 3.32], [1.09, 2.95, 0.53], [5.69, 7.78, 5.03], [5.59, 3.85, 7.02], [9.6, 2.61, 0.14], [0.6, 5.66, 11.04], [4.89, 3.11, 11.05], [1.07, 9.79, 9.45], [3.66, 1.15, 4.47], [2.32, 7.16, 9.31]], "Zr": [[8.37, 2.27, 5.04], [7.53, 8.31, 5.72], [3.52, 4.64, 7.37], [10.04, 7.04, 0.35], [6.86, 9.0, 0.12], [5.73, 1.17, 10.84], [9.17, 0.88, 1.32], [1.77, 6.04, 1.71], [5.15, 2.1, 5.79], [3.39, 0.07, 2.74], [2.75, 2.54, 10.47], [4.48, 7.99, 8.5], [9.32, 5.24, 5.87], [2.17, 8.62, 10.7], [7.8, 3.64, 10.86], [11.07, 10.75, 5.08]]}}, "density": {"method": "The volume that VASP's r²SCAN+rVV10 gave after the learned potential's quench.", "known_error": "It was 4% from the measured density (root mean square) in 45 oxide glasses and dense films.", "g_per_cm3": 5.78}, "thermal_conductivity": {"method": "Calculated by the harmonic theory of Allen and Feldman, in r²SCAN+rVV10 without spin, by our plane-wave PAW DFT code. That relaxed the cell's atoms again at its volume, to 0.003 eV/Å, and found its force constants by perturbation theory, at 500 eV and Γ. They were interpolated to 4×4×4 wavevectors, with the long-ranged forces of the Born charges. A mode's diffusivity sums its couplings to the others by the heat flux, and we gave that sum's delta function a Gaussian's standard deviation of 1.1 meV, which is four spacings of the lower half of the modes. The modes have Bose–Einstein statistics, and the structure is frozen at every temperature. Anharmonicity, the long free paths of sound waves, any electrons' heat and a film's interfaces are left out.", "known_error": "It usually reads low, and it failed its check on films. For about 55 bulk oxide glasses at room temperature, it gave a median 0.8 of the measured value, and 0.65 to 1.1 for eight in ten. About a quarter of those were measured as diffusivities, which we multiplied by our own heat capacities. For 19 oxide and nitride films the median was 0.8 too, but that range was 0.5 to 1.6, and it predicted the changes between one laboratory's films no better than assuming none. In–Zn and In–Ga–Zn oxides read 0.45 to 0.75, and no oxide of Hf or Zr could be checked. Other temperatures are nearly unchecked, and the cold values can be much lower still, as Si₃N₄'s was at 100 K.", "at_300_k_w_per_m_k": 0.851, "along_x_y_and_z_at_300_k_w_per_m_k": [0.851, 0.846, 0.855], "by_temperature_w_per_m_k": {"100 K": 0.413, "150 K": 0.582, "200 K": 0.704, "250 K": 0.79, "300 K": 0.851, "400 K": 0.926, "500 K": 0.967, "600 K": 0.992}}, "dielectric_response": {"method": "Perturbation theory in r²SCAN+rVV10 by our DFT code, on a shifted 2×2×2 mesh, with the ions' part from the harmonic modes at Γ. One soft mode can dominate that part in a cell.", "known_error": "These weren't themselves checked against measurements. In 356 oxide cells both constants were a median 2% above those of a method in VASP, whose static constant erred by about 25% against measured oxides. That one was 1.6 to 1.8 times too high for five of nine films with much La or Zr, and only 0.4 to 0.6 of the four highest measured constants, those of Nb₂O₅, SrTa₂O₆, LaLuO₃ and a bismuth borate.", "electronic_dielectric_constant": 4.11, "static_dielectric_constant": 18.8, "mean_born_charges_e": {"Al": 2.91, "Hf": 4.82, "La": 4.22, "O": -2.42, "Zr": 4.91}}, "run_times": ["r²SCAN+rVV10 relaxation, perturbation theory with a field and Allen–Feldman sums in our DFT code (103 atoms): 765 s on 16 vCPUs (AMD EPYC)."]}